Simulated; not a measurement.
{"formula": "KNa4BiO5", "space_group": "C2/m", "property": "refractive index and optical absorption", "method": {"name": "r²SCAN by independent particles, moved to HSE06's gap, without excitons, local fields, phonons or spin–orbit coupling", "program": "dft", "known_error": "In our tests on 54 crystals with direct gaps over 1.2 eV, it missed the refractive index measured below the gap by 3% on average, while Abbe numbers were about a quarter too high, and absorption near the edge was often only half the measured."}, "notes": ["If p, d or f levels of Bi form a band edge, spin–orbit coupling mixes them, which can brighten a weak or forbidden transition, though not one that parity forbids, and can shrink the spread between polarisations.", "The onsets share the error of HSE06's gap. In our tests on 150 semiconductors to which it gave 1 to 4 eV, HSE06 missed the measured gap by 0.3 eV on average, and was up to about 1 eV too narrow in ionic ones.", "The remaining notes are on the crystal's structure and ground state.", "The gap in r²SCAN is typically 20 to 30% too narrow, by our tests."], "values": {"refractive_index_at_long_wavelengths": 1.83, "electronic_permittivity": 3.37, "refractive_index_at_589_nm": 1.96, "refractive_index_at_589_nm_by_polarisation": {"along b": 1.93, "at 8° from a": 1.95, "nearly perpendicular to the ab plane": 1.98}, "birefringence_at_long_wavelengths": 0.047, "birefringence_at_589_nm": 0.049, "abbe_number": null, "onset_of_direct_absorption_at_1_per_μm_eV": 2.55, "onset_above_band_gap_eV": 0.24, "onset_of_direct_absorption_at_10_per_μm_eV": 3.12, "direct_absorption_at_589_nm_per_μm": 0, "efficiency_of_an_ideal_solar_cell_0.5_μm_thick_by_direct_absorption_percent": 10.5}, "structure": {"cell": {"a": 10.932, "b": 4.513, "c": 7.228, "beta": 106.86}, "sites": [["K", "2a", 0, 0, 0], ["Na", "4i", 0.3138, 0, 0.222], ["Na", "4i", 0.3179, 0, 0.628], ["Bi", "2c", 0, 0, 0.5], ["O", "2d", 0, 0.5, 0.5], ["O", "4i", 0.1405, 0, 0.3538], ["O", "4i", 0.1471, 0, 0.7675]], "relaxed_in": "r²SCAN", "starting_structure": "a calculated one, made by putting other elements into a structure from the Materials Project or the Crystallography Open Database and relaxing it with the learned potential PET-OMat"}, "ground_state": {"method": "r²SCAN", "program": "dft", "energy_above_hull_meV_per_atom": 36, "magnetic_order": "none"}, "notes_on_the_results": {"notes": ["Every transition is moved up by 0.87 eV, which makes the least direct gap 2.47 eV, as in HSE06. The band gap in HSE06 is 2.31 eV, and without phonons nothing is absorbed between the two.", "The transition across r²SCAN's least direct gap, at Γ, is weak: its Kane energy 2|p|²/m is 0.45 eV, as a mean over polarisations. That is summed over the 2 transitions within about 0.03 eV of the lowest. The first transition at that point whose mean Kane energy is 1 eV or more lies 0.18 eV higher.", "Some polarisation reaches 1 per μm at 2.49 eV, and at 2.66 eV all of them do, a spread of 0.17 eV. The first polarisation lies at 8° from c and the last along b, 90° apart.", "Up to 9 eV, the mean ε₂, smoothed by 0.1 eV, has peaks of 2.3 at 3.8 eV, 4.1 at 6.4 eV and 2.4 at 7.9 eV.", "The mean index rises by 0.1811 from 656 to 486 nm, for an Abbe number of 5.3, which doesn't count, since the crystal absorbs at or near those wavelengths.", "Sunlight (AM1.5G) offers 8.7 mA/cm² above the band gap of 2.31 eV, of which a film 500 nm thick on a mirror, with no reflection at its front, absorbs 5.7 by direct transitions. With only the radiative loss of a perfect absorber with that gap, a film's efficiency would be 10.5%."]}, "run_times": {"this_property": ["HSE06 single point with band energies (11 atoms, 108 k-points, bands at 4 k-points): 27 s on 16 vCPUs (Intel Xeon).", "r²SCAN single point with independent-particle optics (11 atoms, 108 k-points, 81 bands, k·p interpolation between the k-points): 50 s on 4 vCPUs (Intel Xeon).", "r²SCAN single point with independent-particle optics (11 atoms, 108 k-points, 1 k-point for the optics, 17 empty bands): 21 s on 4 vCPUs (Intel Xeon).", "Together these used 12 vCPU-minutes."]}}